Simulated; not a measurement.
{"formula": "C22H27Cl2NSn", "space_group": "C2", "property": "band gap", "method": {"name": "HSE06, without phonons or spin–orbit coupling, but for the values that name the coupling", "program": "dft", "known_error": "In our tests on crystals of molecules or rare-gas atoms, HSE06's gap was 2 to 4.6 eV narrower than our G₀W₀'s and 3.8 narrower than one measured band gap, though 0.3 above one edge of absorption."}, "notes": ["HSE06's band edges were sought on its k-mesh, at points where the ground state's bands lie at or near their edges, and where its own levels pointed to a narrower gap. So a place that symmetry doesn't fix is usually taken from those bands, and is only rough.", "The change that spin–orbit coupling makes to the gap is from HSE06 made self-consistent with it.", "Coordinates of k are in the reciprocal axes of the conventional cell."], "structure": {"cell": {"a": 14.344, "b": 9.62, "c": 10.13, "beta": 131.44}, "sites": [["N", "2a", 0, 0.0129, 0], ["H", "2b", 0, 0.0587, 0.5], ["H", "4c", 0.0016, 0.1659, 0.1509], ["H", "4c", 0.0408, 0.8597, 0.8961], ["H", "4c", 0.0403, 0.4673, 0.8536], ["H", "4c", 0.1164, 0.0324, 0.2747], ["H", "4c", 0.1349, 0.1658, 0.1708], ["H", "4c", 0.1391, 0.8585, 0.1308], ["H", "4c", 0.1594, 0.4437, 0.5215], ["H", "4c", 0.1307, 0.5474, 0.1514], ["H", "4c", 0.164, 0.1892, 0.5319], ["H", "4c", 0.1418, 0.2757, 0.8255], ["H", "4c", 0.1574, 0.9909, 0.0257], ["H", "4c", 0.1682, 0.6662, 0.9095], ["H", "4c", 0.1842, 0.9325, 0.5845], ["Sn", "2b", 0, 0.6874, 0.5], ["C", "2b", 0, 0.1714, 0.5], ["C", "2b", 0, 0.463, 0.5], ["C", "4c", 0.0683, 0.1013, 0.1612], ["C", "4c", 0.0901, 0.3887, 0.5143], ["C", "4c", 0.0912, 0.2439, 0.5166], ["C", "4c", 0.0913, 0.9236, 0.0141], ["C", "4c", 0.1236, 0.4186, 0.9706], ["C", "4c", 0.1613, 0.7923, 0.7273], ["C", "4c", 0.1741, 0.4636, 0.137], ["C", "4c", 0.1804, 0.3109, 0.9549], ["C", "4c", 0.2124, 0.7486, 0.8949], ["C", "4c", 0.2198, 0.8997, 0.7131], ["Cl", "4c", 0.1039, 0.6958, 0.3644]], "relaxed_in": "r²SCAN+rVV10", "starting_structure": "a measured one from the Crystallography Open Database"}, "values": {"band_gap_eV": 5.26, "gap_type": "indirect, but nearly direct", "valence_top_at": "near k = (0.11, 0.22, 0.29)", "conduction_bottom_at": "zone-boundary point k = (1, 0, 0)", "least_direct_gap_eV": 5.28, "least_direct_gap_at": "zone-boundary point k = (1, 0, 0)", "band_gap_with_spin_orbit_eV": 5.25, "least_direct_gap_with_spin_orbit_eV": 5.28}, "ground_state": {"method": "r²SCAN+rVV10", "program": "dft", "energy_above_hull_meV_per_atom": 161, "band_gap_eV": 4.44, "band_gap_with_spin_orbit_eV": 4.44, "magnetic_order": "none"}, "notes_on_the_results": {"notes": ["The remaining notes are on the crystal's structure and ground state.", "Its volume ends 6% smaller than in the measured structure from which it began. The calculation leaves out thermal and zero-point expansion."]}, "run_times": {"this_property": ["HSE06 single point with band energies, 2 runs (53 atoms): 14 s (2×2×2 k-mesh, bands at 1 k-point) and 31 s (12 k-points, bands at 5 k-points) on 16 vCPUs (AMD EPYC).", "HSE06+SOC single point with band energies (53 atoms, 2×2×2 k-mesh, bands at 1 k-point): 60 s on 32 vCPUs (AMD EPYC).", "Together these used 44 vCPU-minutes."]}}